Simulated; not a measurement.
{"formula": "C18H16CdN14O2", "space_group": "P-1", "property": "electric field gradients and quadrupole couplings", "method": {"name": "r²SCAN+rVV10", "program": "dft", "known_error": "In our tests on 74 crystals, 83 quadrupole couplings of various elements lay typically 10% from the measured ones, and within 25% four times in five, though small ones can be far off."}, "notes": ["The gradients are for atoms at rest. Vzz is the tensor's principal value of largest size. A coupling is the size of eQVzz/h, for the isotope's tabulated quadrupole moment Q (Stone, IAEA, INDC(NDS)-0833, 2021). A site's number counts its element's sites in the structure's order.", "Our tests had no ²H, and no ¹⁴N in a molecule. Where water or a CH₃, NH₃ or NH₄ group turns, a measured coupling is an average, and can be far smaller.", "The remaining notes are on the crystal's structure and ground state.", "The gap in r²SCAN+rVV10 is typically 20 to 30% too narrow, by our tests."], "caution": "Some of these results are doubtful; see the notes after them.", "values": {"sites": {"Cd": {"Vzz_1e21_V_per_m2": 9.58, "asymmetry": 0.53}, "C1": {"Vzz_1e21_V_per_m2": -2.6, "asymmetry": 0.03}, "C2": {"Vzz_1e21_V_per_m2": -2.72, "asymmetry": 0.16}, "C3": {"Vzz_1e21_V_per_m2": 2.34, "asymmetry": 0.29}, "C4": {"Vzz_1e21_V_per_m2": -3.15, "asymmetry": 0.43}, "C5": {"Vzz_1e21_V_per_m2": 3.04, "asymmetry": 0.08}, "C6": {"Vzz_1e21_V_per_m2": 2.52, "asymmetry": 0.32}, "C7": {"Vzz_1e21_V_per_m2": -1.62, "asymmetry": 0.86}, "C8": {"Vzz_1e21_V_per_m2": 2.25, "asymmetry": 0.65}, "C9": {"Vzz_1e21_V_per_m2": 3.14, "asymmetry": 0.09}, "O": {"Vzz_1e21_V_per_m2": -12.8, "asymmetry": 0.77, "isotope": "17O", "quadrupole_coupling_size_MHz": 7.92, "highest_NQR_line_MHz": 2.18}, "N1": {"Vzz_1e21_V_per_m2": -6.82, "asymmetry": 0.78, "Vzz_axis": "at 41° to its shortest bond (to C)", "isotope": "14N", "quadrupole_coupling_size_MHz": 3.37, "highest_NQR_line_MHz": 3.18}, "N2": {"Vzz_1e21_V_per_m2": -9.64, "asymmetry": 0.42, "Vzz_axis": "at 39° to its shortest bond (to C)", "isotope": "14N", "quadrupole_coupling_size_MHz": 4.76, "highest_NQR_line_MHz": 4.07}, "N3": {"Vzz_1e21_V_per_m2": -9.33, "asymmetry": 0.41, "Vzz_axis": "at 52° to its shortest bond (to N)", "isotope": "14N", "quadrupole_coupling_size_MHz": 4.61, "highest_NQR_line_MHz": 3.93}, "N4": {"Vzz_1e21_V_per_m2": -4.52, "asymmetry": 0.18, "Vzz_axis": "at 88° to its shortest bond (to C)", "isotope": "14N", "quadrupole_coupling_size_MHz": 2.24, "highest_NQR_line_MHz": 1.77}, "N5": {"Vzz_1e21_V_per_m2": -6.27, "asymmetry": 0.77, "Vzz_axis": "at 65° to its shortest bond (to N)", "isotope": "14N", "quadrupole_coupling_size_MHz": 3.1, "highest_NQR_line_MHz": 2.92}, "N6": {"Vzz_1e21_V_per_m2": -8.1, "asymmetry": 0.65, "Vzz_axis": "at 52° to its shortest bond (to N)", "isotope": "14N", "quadrupole_coupling_size_MHz": 4.0, "highest_NQR_line_MHz": 3.65}, "N7": {"Vzz_1e21_V_per_m2": -7.52, "asymmetry": 0.6, "Vzz_axis": "at 40° to its shortest bond (to C)", "isotope": "14N", "quadrupole_coupling_size_MHz": 3.72, "highest_NQR_line_MHz": 3.35}, "H1": {"Vzz_1e21_V_per_m2": 2.81, "asymmetry": 0.1, "isotope": "2H", "quadrupole_coupling_size_MHz": 0.194, "highest_NQR_line_MHz": 0.15}, "H2": {"Vzz_1e21_V_per_m2": 2.76, "asymmetry": 0.09, "isotope": "2H", "quadrupole_coupling_size_MHz": 0.191, "highest_NQR_line_MHz": 0.147}, "H3": {"Vzz_1e21_V_per_m2": 2.86, "asymmetry": 0.07, "isotope": "2H", "quadrupole_coupling_size_MHz": 0.197, "highest_NQR_line_MHz": 0.151}, "H4": {"Vzz_1e21_V_per_m2": 3.23, "asymmetry": 0.12, "isotope": "2H", "quadrupole_coupling_size_MHz": 0.223, "highest_NQR_line_MHz": 0.174}, "H5": {"Vzz_1e21_V_per_m2": 3.26, "asymmetry": 0.12, "isotope": "2H", "quadrupole_coupling_size_MHz": 0.226, "highest_NQR_line_MHz": 0.176}, "H6": {"Vzz_1e21_V_per_m2": 2.91, "asymmetry": 0.05, "isotope": "2H", "quadrupole_coupling_size_MHz": 0.201, "highest_NQR_line_MHz": 0.153}, "H7": {"Vzz_1e21_V_per_m2": 2.79, "asymmetry": 0.08, "isotope": "2H", "quadrupole_coupling_size_MHz": 0.193, "highest_NQR_line_MHz": 0.148}, "H8": {"Vzz_1e21_V_per_m2": 2.84, "asymmetry": 0.06, "isotope": "2H", "quadrupole_coupling_size_MHz": 0.196, "highest_NQR_line_MHz": 0.15}}}, "structure": {"cell": {"a": 7.57, "b": 7.835, "c": 8.785, "alpha": 99.75, "beta": 94.99, "gamma": 108.7}, "sites": [["Cd", "1a", 0, 0, 0], ["C", "2i", 0.1252, 0.3573, 0.2963], ["C", "2i", 0.152, 0.2307, 0.4937], ["C", "2i", 0.2632, 0.7318, 0.5141], ["C", "2i", 0.2864, 0.5732, 0.5499], ["C", "2i", 0.3639, 0.901, 0.6111], ["C", "2i", 0.4095, 0.5831, 0.681], ["C", "2i", 0.397, 0.9081, 0.1597], ["C", "2i", 0.4891, 0.9138, 0.7427], ["C", "2i", 0.5089, 0.7527, 0.7767], ["O", "2i", 0.2019, 0.2476, 0.9003], ["N", "2i", 0.0594, 0.1779, 0.2473], ["N", "2i", 0.0759, 0.0969, 0.3718], ["N", "2i", 0.1722, 0.6951, 0.0025], ["N", "2i", 0.1878, 0.398, 0.4522], ["N", "2i", 0.234, 0.8749, 0.0664], ["N", "2i", 0.2927, 0.6227, 0.0533], ["N", "2i", 0.4364, 0.7525, 0.153], ["H", "2i", 0.1329, 0.4565, 0.2235], ["H", "2i", 0.1719, 0.2142, 0.6129], ["H", "2i", 0.1683, 0.7253, 0.4118], ["H", "2i", 0.2277, 0.3755, 0.9556], ["H", "2i", 0.3251, 0.2445, 0.8747], ["H", "2i", 0.3476, 1.0244, 0.5823], ["H", "2i", 0.4304, 0.4602, 0.7077], ["H", "2i", 0.3964, 0.24, 0.1212]], "relaxed_in": "r²SCAN+rVV10", "starting_structure": "a measured one from the Crystallography Open Database"}, "ground_state": {"method": "r²SCAN+rVV10", "program": "dft", "energy_above_hull_meV_per_atom": 238, "magnetic_order": "none"}, "notes_on_the_results": {"notes": ["By Löwdin's projections, N2's p orbital along the axis of Vzz holds 1.55 electrons, and the two across it 1.10 each on average; N3's p orbital along the axis of Vzz holds 1.49 electrons, and the two across it 1.06 each on average; N6's p orbital along the axis of Vzz holds 1.46 electrons, and the two across it 1.09 each on average. These counts move charge from anions to cations, so they compare only between sites with like neighbours, and to about 0.03 electron. In our tests such counts followed large changes of a gradient, but not always those of about 10%.", "Where the asymmetry is near 1, Vzz's sign and axis say little."]}, "run_times": {"this_property": ["r²SCAN+rVV10 single point with electric field gradients (51 atoms, 96 k-points): 18 s on 16 vCPUs (AMD EPYC).", "r²SCAN+rVV10 single point (51 atoms, 96 k-points): 41 s on 16 vCPUs (AMD EPYC).", "Together these used 16 vCPU-minutes."]}}